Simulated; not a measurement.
{"formula": "LiGaPaCl6", "space_group": "P-31c", "property": "relaxed structure and formation energy", "method": {"name": "r²SCAN+rVV10", "program": "dft", "known_error": "On compounds of Pa to Cm in our tests, with or without rVV10, it missed over 50 measured formation enthalpies by 0.07 to 0.08 eV per atom and 147 volumes by 2.2% on average. Its competing phases and elements may have used any of our builds. Put on one zero, their energies agreed within 0.13 meV per atom in nine of ten, but about one magnetic run in fifty ended in another state."}, "notes": ["A learned potential took the relaxation's first steps, and DFT finished it. No distortion of lower symmetry was looked for, except any that an order of spins or orbitals brings, so the crystal may be unstable against one.", "The values with spin–orbit coupling rest on a further run, with no atom moved and the spins started along c. All the others leave it out. With Pa to Cm we haven't tested the coupling's effect on the formation energy against measurement, and it can differ much between functionals and between programs.", "The hull is built from a list of measured and predicted phases of these elements, in the same method. Most of those were relaxed by a learned potential and then loosely by DFT, which in a few left the potential's cell as it was.", "In our tests the cohesive energies of Th to Cm missed by up to 1 eV per atom.", "Our list of phases has no other structure of this formula, so none was compared.", "Few compounds of Pa have been made, so a missing competing phase is likelier than usual.", "A partly filled 5f shell has several states in r²SCAN, and a calculation can end in one that is up to 0.1 eV per atom above the lowest, with another gap and another ranking of the magnetic orders.", "The moments on protactinium are the spins alone, without the orbital moment, which opposes the spin and is usually as large or larger. The real moments on protactinium, and their order, may be quite different, or they may vanish.", "Protactinium has no stable isotope, so this crystal is radioactive.", "With spin–orbit coupling a gap in r²SCAN+rVV10 is usually too narrow, so it needn't be nearer the real one than the gap without.", "r²SCAN+rVV10 can choose the wrong magnetic order, or give one to a crystal that really has none."], "caution": "Some of these results are doubtful; see the notes after them.", "structure": {"cell": {"a": 6.711, "c": 12.715}, "sites": [["Li", "2c", "1/3", "2/3", 0.25], ["Ga", "2b", 0, 0, 0], ["Pa", "2d", "2/3", "1/3", 0.25], ["Cl", "12i", 0.0091, 0.3661, 0.1329]], "relaxed_in": "r²SCAN+rVV10", "before_relaxation": {"source": "a calculated one from the Alexandria database", "space_group": "P-31c", "cell": {"a": 6.809, "c": 13.319}, "sites": [["Li", "2c", "1/3", "2/3", 0.25], ["Ga", "2b", 0, 0, 0], ["Pa", "2d", "2/3", "1/3", 0.25], ["Cl", "12i", 0.0036, 0.3624, 0.1379]]}}, "values": {"formation_energy_eV_per_atom": -1.902, "energy_above_hull_meV_per_atom": 64, "cohesive_energy_eV_per_atom": 4.06, "band_gap_eV": 1.29, "gap_is_direct": true, "least_direct_gap_eV": 1.29, "density_g_per_cm3": 3.49, "volume_Å3_per_atom": 27.55, "magnetic_order": "ferromagnetic", "kind_of_order_is_decided_in_this_method": false, "net_moment_μB_per_formula_unit": 1.0, "formation_energy_with_spin_orbit_eV_per_atom": -1.899, "band_gap_with_spin_orbit_eV": 1.02, "dimensions_of_bonding": 3, "is_polar": false, "nearest_neighbours_Å": {"Li–Cl": 2.58, "Pa–Cl": 2.65, "Ga–Cl": 2.96}, "neighbours": {"Li": "6 Cl at 2.58 Å [LiCl₆ octahedron, angles 86 to 95°]", "Ga": "6 Cl at 2.96 Å [GaCl₆ octahedron]", "Pa": "6 Cl at 2.65 Å [PaCl₆ octahedron, angles 83 to 95°]", "Cl": "1 Li at 2.58 Å, 1 Pa at 2.65 Å and 1 Ga at 2.96 Å"}, "shortest_distances_of_other_pairs_Å": {"Li–Pa": 3.87}, "lowest_mixture_of_other_formulas": [{"formula": "PaCl4", "space_group": "I4_1/a", "share_of_atoms": 0.556, "formation_energy_eV_per_atom": -2.297, "structure_is_by_analogy": true}, {"formula": "LiGaCl3", "space_group": "Pnma", "share_of_atoms": 0.278, "formation_energy_eV_per_atom": -1.632, "structure_is_from": "the Materials Project"}, {"formula": "LiCl", "space_group": "Fm-3m", "share_of_atoms": 0.111, "formation_energy_eV_per_atom": -2.126, "structure_is_from": "the Materials Project"}, {"formula": "Ga", "share_of_atoms": 0.056}], "energy_above_that_mixture_meV_per_atom": 64}, "notes_on_the_results": {"notes": ["The lowest orders that were compared lie within 1 meV per magnetic atom of each other, so in this method the crystal would order only below about 10 K, if at all, unless other pairs of spins couple more strongly.", "Through its 6 Cl, Li shares edges with 3 Pa, and corners with 6 Ga. Through its 6 Cl, Ga shares corners with 6 Li and 6 Pa. Through its 6 Cl, Pa shares edges with 3 Li, and corners with 6 Ga.", "The formation energy is relative to bcc Li, α-Ga, tetragonal Pa and Cl₂ molecules.", "The PaCl₄ in the mixture lies 2 meV per atom below a measured form, which is in space group I4_1/amd (COD 4031206).", "The magnetic order is undecided, since the lowest states are too close to rank with confidence.", "The band gap is direct, at M. Both edges of the gap belong to the majority spin. The valence bands are as high at Γ, to within 0.01 eV. r²SCAN puts the filled 5f levels of protactinium too high and the empty ones too low, so the real gap may be much wider than r²SCAN's, as it was by 1.5 to 2 eV in our tests of three dioxides."]}, "run_times": {"relaxation_and_ground_state": ["The learned potential PET-MAD, first guess at the structure, which DFT may not use (18 atoms): 12 s on 4 vCPUs (AMD EPYC).", "r²SCAN+rVV10 single point, 5 runs (18 atoms): from 12 s (18 k-points, light settings) to 25 s (32 k-points, spin-polarised) on 4 vCPUs (Intel Xeon), summing to 99 s.", "r²SCAN+rVV10 single point, 4 runs (36 atoms, spin-polarised, light settings): from 9 s (9 k-points) to 18 s (16 k-points) on 16 vCPUs (Intel Xeon), summing to 56 s.", "r²SCAN+rVV10 relaxation, 3 runs (18 atoms, spin-polarised): from 15 s (32 k-points, 7 steps) to 16 s (108 k-points, 2 steps) on 16 vCPUs (Intel Xeon), summing to 46 s.", "r²SCAN+rVV10 single point with band energies, 3 runs (18 atoms, spin-polarised): from 10 s (18 k-points, bands at 10 k-points) to 16 s (108 k-points, bands at 24 k-points) on 16 vCPUs (Intel Xeon), summing to 37 s.", "r²SCAN+rVV10+SOC single point with band energies, 2 runs (18 atoms, 18 k-points): 12 s (with a search for the band edges over many further k-points) and 19 s (bands at 10 k-points) on 16 vCPUs.", "Together these used 53 vCPU-minutes."]}}